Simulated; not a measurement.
{"series": "Ga adatoms on faces of Ag", "what_changes": "the face", "about": "These values are gathered from the members' own records, and the series may have further members that aren't given here. A pair of members is compared in the methods that have both. The methods disagree on it if two put it in opposite orders, each by more than any stated margin, and it's otherwise too close to tell if one is within that margin. Signs are counted likewise. A percentage is null where the mean size is within the margin. Agreement between methods doesn't show that they're right.", "quantities": [{"quantity": "barrier for hopping, in the easiest direction, in eV", "methods_and_checks": ["Plane-wave PAW in the DFT code. Sites and paths were searched on a learned potential that was corrected to each member's first method, and were converged in every semilocal one, while any hybrid's values are single points. A barrier for hopping is the highest saddle on the lowest route that was found from the adatom's lowest site to a copy of it, less that site's energy. On flat faces, mostly of metals, r²SCAN+rVV10's barriers have a median error of 26% against 87 measurements, which misses our mark of 20%."], "members": [{"member": "Ag(100)", "r²SCAN+rVV10": 0.467, "PBEsol": 0.488, "RPBE": 0.331}, {"member": "Ag(110)", "r²SCAN+rVV10": 0.196, "PBEsol": 0.216, "RPBE": 0.141}, {"member": "Ag(111)", "r²SCAN+rVV10": 0.052, "PBEsol": 0.063, "RPBE": 0.029}], "agreement": {"margin": 0.02, "all methods": {"on_each_member's_sign": {"agree": 3, "disagree": 0}, "on_each_pair's_order": {"agree": 3, "disagree": 0}}, "PBEsol against r²SCAN+rVV10": {"on_each_member's_sign": {"agree": 3, "disagree": 0}, "on_each_pair's_order": {"agree": 3, "disagree": 0}, "mean_difference": 0.0173, "mean_absolute_difference_as_percent_of_the_mean_size": 7.3, "mean_absolute_difference_in_changes_between_members_as_percent_of_their_mean_size": 2.4}, "RPBE against r²SCAN+rVV10": {"on_each_member's_sign": {"agree": 3, "disagree": 0}, "on_each_pair's_order": {"agree": 3, "disagree": 0}, "mean_difference": -0.0713, "mean_absolute_difference_as_percent_of_the_mean_size": 29.9, "mean_absolute_difference_in_changes_between_members_as_percent_of_their_mean_size": 27.2}}}, {"quantity": "barrier for exchange with a surface atom, in eV", "methods_and_checks": ["Plane-wave PAW in the DFT code. Sites and paths were searched on a learned potential that was corrected to each member's first method, and were converged in every semilocal one, while any hybrid's values are single points. In an exchange the adatom takes a surface atom's place, and that atom becomes the adatom. On flat faces, mostly of metals, r²SCAN+rVV10's barriers have a median error of 26% against 87 measurements, which misses our mark of 20%."], "members": [{"member": "Ag(100)", "r²SCAN+rVV10": 0.54, "PBEsol": 0.567, "RPBE": 0.344}, {"member": "Ag(110)", "r²SCAN+rVV10": 0.217, "PBEsol": 0.244, "RPBE": 0.16}], "agreement": {"margin": 0.02, "all methods": {"on_each_member's_sign": {"agree": 2, "disagree": 0}, "on_each_pair's_order": {"agree": 1, "disagree": 0}}, "PBEsol against r²SCAN+rVV10": {"on_each_member's_sign": {"agree": 2, "disagree": 0}, "on_each_pair's_order": {"agree": 1, "disagree": 0}, "mean_difference": 0.027, "mean_absolute_difference_as_percent_of_the_mean_size": 7.1, "mean_absolute_difference_in_changes_between_members_as_percent_of_their_mean_size": 0.0}, "RPBE against r²SCAN+rVV10": {"on_each_member's_sign": {"agree": 2, "disagree": 0}, "on_each_pair's_order": {"agree": 1, "disagree": 0}, "mean_difference": -0.127, "mean_absolute_difference_as_percent_of_the_mean_size": 33.4, "mean_absolute_difference_in_changes_between_members_as_percent_of_their_mean_size": 43.0}}}, {"quantity": "adsorption energy, in eV", "methods_and_checks": ["Plane-wave PAW in the DFT code. Sites and paths were searched on a learned potential that was corrected to each member's first method, and were converged in every semilocal one, while any hybrid's values are single points. An adsorption energy is from the clean slab and the free atom, and is negative where the atom binds. Against 26 measured adsorption energies of metal atoms, nearly all on metals, r²SCAN+rVV10's median error is 26% (0.53 eV; always guessing the measured median gives 15%), and it binds too strongly in 21. That misses our mark of 10%."], "members": [{"member": "Ag(100)", "r²SCAN+rVV10": -2.925, "PBEsol": -3.082, "RPBE": -2.183}, {"member": "Ag(110)", "r²SCAN+rVV10": -3.101, "PBEsol": -3.251, "RPBE": -2.277}, {"member": "Ag(111)", "r²SCAN+rVV10": -2.402, "PBEsol": -2.602, "RPBE": -1.75}], "agreement": {"margin": 0.02, "all methods": {"on_each_member's_sign": {"agree": 3, "disagree": 0}, "on_each_pair's_order": {"agree": 3, "disagree": 0}}, "PBEsol against r²SCAN+rVV10": {"on_each_member's_sign": {"agree": 3, "disagree": 0}, "on_each_pair's_order": {"agree": 3, "disagree": 0}, "mean_difference": -0.169, "mean_absolute_difference_as_percent_of_the_mean_size": 6.0, "mean_absolute_difference_in_changes_between_members_as_percent_of_their_mean_size": 7.2}, "RPBE against r²SCAN+rVV10": {"on_each_member's_sign": {"agree": 3, "disagree": 0}, "on_each_pair's_order": {"agree": 3, "disagree": 0}, "mean_difference": 0.739, "mean_absolute_difference_as_percent_of_the_mean_size": 26.3, "mean_absolute_difference_in_changes_between_members_as_percent_of_their_mean_size": 24.6}}}]}